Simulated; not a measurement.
{"formula": "Hf6FeAs2", "space_group": "P-62m", "property": "magnetic ground state among collinear orders", "method": {"name": "r²SCAN", "program": "dft", "known_error": "On metals of V to Ni other than oxides and halides in our tests, it told rightly whether a magnet has a net moment or is an antiferromagnet in 82 of 96, made strong magnets' net moments 14% too large on average, and gave moments to 13 of 22 that have no magnetic order. Its competing phases and elements may have used any of our builds. Put on one zero, their energies agreed within 0.13 meV per atom in nine of ten, but about one magnetic run in fifty ended in another state."}, "notes": ["The moments are spins alone, and a site's is that within a sphere whose radius is about 0.4 of its atom's shortest bond.", "A label such as Hf2 counts that element's sites, in the structure's order.", "The values with spin–orbit coupling rest on a further run, with no atom moved and the spins started along c. All the others leave it out.", "r²SCAN puts the magnetic metals Cr, Fe and Co too low in energy beside many of their compounds, so one that has been made can seem unstable, most of all where that element is among its competing phases.", "Plain r²SCAN's moments in the antiferromagnetic metals that we tested were about right where the measured ones are large, but 1 to 2 μB too high where those are about 2 μB or less. Plain r²SCAN also gives moments, small or large, to many metals that have no magnetic order."], "caution": "Some of these results are doubtful; see the notes after them.", "structure": {"cell": {"a": 7.428, "c": 3.53}, "sites": [["Hf", "3f", 0.4092, 0, 0], ["Hf", "3g", 0.753, 0, 0.5], ["Fe", "1a", 0, 0, 0], ["As", "2d", "1/3", "2/3", 0.5]], "relaxed_in": "r²SCAN", "starting_structure": "a calculated one from the Open Quantum Materials Database"}, "values": {"magnetic_order": "antiferromagnetic", "kind_of_order_is_decided_in_this_method": false, "net_moment_μB_per_formula_unit": 0.0, "site_moments_μB": {"Hf2": [0.06, -0.06, 0.03, -0.03], "Fe": [1.4, -1.4]}, "with_spin_orbit": {"sizes_of_spin_moments_μB": {"Fe": 1.41}}, "without_it_on_the_same_k_points": {"sizes_of_spin_moments_μB": {"Fe": 1.42}}, "list_of_orders": [{"order": "the ground state's order (spins opposed in none of the Fe–Fe pairs at 3.52 Å and 1/3 at 7.44 Å)", "energy_meV_per_magnetic_atom": -10.5}, {"order": "spins opposed in none of the Fe–Fe pairs at 3.52 Å and 2/3 at 7.44 Å", "energy_meV_per_magnetic_atom": -5.6}, {"order": "parallel spins", "energy_meV_per_magnetic_atom": 0}, {"order": "spins opposed in half of the Fe–Fe pairs at 3.52 Å and none at 7.44 Å", "energy_meV_per_magnetic_atom": 23}, {"order": "spins opposed in all of the Fe–Fe pairs at 3.52 Å and 2/3 at 7.44 Å (1.0 μB on Fe)", "energy_meV_per_magnetic_atom": 39}]}, "ground_state": {"method": "r²SCAN", "program": "dft", "energy_above_hull_meV_per_atom": 38}, "notes_on_the_results": {"notes": ["By their coarse meshes of k-points, the list's energies can be several meV off.", "The magnetic order is undecided, since the lowest states are too close to rank with confidence. One of them has a net moment of 1.2 μB per formula unit, and the values are for another. Spins are parallel out to 7.06 Å, and opposed in 1/3 of the Fe–Fe pairs at 7.43 Å and in 1/3 at 8.22 Å. The spins form (100) layers 6.4 Å apart, two up and two down.", "This is the lowest state found from 12 collinear starts. The list's distances and energies, per Fe, are from rougher runs with fewer k-points, on the structure to which parallel spins first relaxed. With the two compared states relaxed and with the full k-points, this state lies 3.7 meV per Fe below parallel spins. The list leaves out further states, from +38 up.", "Parallel spins gain 15.3 meV per Fe by a distortion that changes the crystal's symmetry, to which an opposed order led, and the comparison allows for that.", "In its magnetic order, a distortion shifts atoms by up to 0.06 Å, which is averaged out in the structure that is given."]}}